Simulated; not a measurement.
{"formula": "Ca6IrZn2", "space_group": "P2_1/c", "property": "electric field gradients and quadrupole couplings", "method": {"name": "r²SCAN", "program": "dft", "known_error": "These runs use's own PAW data, which differ from the ground state's."}, "notes": ["The gradients are for atoms at rest. Vzz is the tensor's principal value of largest size. A coupling is the size of eQVzz/h, for the isotope's tabulated quadrupole moment Q (Stone, IAEA, INDC(NDS)-0833, 2021). A site's number counts its element's sites in the structure's order.", "Spin–orbit coupling is left out, which can move the gradients at and beside Ir. In our tests it moved some heavy elements' by next to nothing, and Bi's in Bi₂Se₃ by over half."], "caution": "Some of these results are doubtful; see the notes after them.", "values": {"sites": {"Ca1": {"Vzz_1e21_V_per_m2": -1.73, "asymmetry": 0.92, "isotope": "43Ca", "quadrupole_coupling_size_MHz": 1.7, "highest_NQR_line_MHz": 0.332}, "Ca2": {"Vzz_1e21_V_per_m2": -2.5, "asymmetry": 0.6, "isotope": "43Ca", "quadrupole_coupling_size_MHz": 2.47, "highest_NQR_line_MHz": 0.509}, "Ca3": {"Vzz_1e21_V_per_m2": -1.16, "asymmetry": 0.6, "isotope": "43Ca", "quadrupole_coupling_size_MHz": 1.14, "highest_NQR_line_MHz": 0.235}, "Ir": {"Vzz_1e21_V_per_m2": 5.6, "asymmetry": 0.55, "Vzz_axis": "at 44° to its shortest bond (to Ca)", "isotope": "191Ir", "quadrupole_coupling_size_MHz": 110, "highest_NQR_line_MHz": 58.0}, "Zn": {"Vzz_1e21_V_per_m2": 2.03, "asymmetry": 0.87, "isotope": "67Zn", "quadrupole_coupling_size_MHz": 6.0, "highest_NQR_line_MHz": 1.62}}}, "structure": {"cell": {"a": 6.732, "b": 8.096, "c": 12.466, "beta": 123.73}, "sites": [["Ca", "4e", 0.1222, 0.0316, 0.2484], ["Ca", "4e", 0.2066, 0.6896, 0.0588], ["Ca", "4e", 0.4028, 0.167, 0.0601], ["Ir", "2a", 0, 0, 0], ["Zn", "4e", 0.3075, 0.116, 0.7416]], "relaxed_in": "r²SCAN", "starting_structure": "a guess, made by putting other elements into a known structure and scaling its cell"}, "ground_state": {"method": "r²SCAN", "program": "dft", "energy_above_hull_meV_per_atom": 71, "magnetic_order": "none"}, "notes_on_the_results": {"notes": ["By Löwdin's projections in the DFT code, Ir's d orbitals hold 8.40 electrons, and dxy + dx²−y² − (dxz + dyz)/2 − dz² is −0.01, with z along the axis of Vzz. These counts move charge from anions to cations, so they compare only between sites with like neighbours, and to about 0.03 electron. A positive imbalance makes Vzz more positive, but uneven p orbitals, which aren't counted, often outweigh it.", "The gradient at Ir is less sure than the known error says.", "At Ca1, Ca2, Ca3 and Zn, a coarser mesh of k-points may change the gradient by up to a quarter, or by 0.04 × 10²¹ V/m² where it is small.", "Where the asymmetry is near 1, Vzz's sign and axis say little."]}, "run_times": {"this_property": ["r²SCAN single point with electric field gradients (18 atoms, 336 k-points): 53 s on 16 vCPUs (Intel Xeon).", "r²SCAN single point with electric field gradients on a coarser k-mesh as a check (18 atoms, 160 k-points): 2.4 min on 4 vCPUs (Intel Xeon).", "r²SCAN single point (18 atoms, 160 k-points): 23 s on 16 vCPUs (AMD EPYC).", "Together these used 30 vCPU-minutes."]}}